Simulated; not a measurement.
{"formula": "YbYCl6", "space_group": "C2", "property": "magnetic ground state among collinear orders", "method": {"name": "r²SCAN+rVV10", "program": "dft", "known_error": "On compounds of Ce, Yb and the actinides in our tests, it told rightly whether a magnet has a net moment or is an antiferromagnet in 29 of 41, and gave moments to 30 of 43 that have no magnetic order. Its competing phases and elements may have used any of our builds. Put on one zero, their energies agreed within 0.13 meV per atom in nine of ten, but about one magnetic run in fifty ended in another state."}, "notes": ["The moments are spins alone, and a site's is that within a sphere whose radius is about 0.4 of its atom's shortest bond.", "The values with spin–orbit coupling rest on a further run, with no atom moved and the spins started along c. All the others leave it out.", "r²SCAN binds trivalent Yb too weakly, by about 0.6 eV for each Yb atom beyond its usual error, and divalent YbCl₂ by 0.4, in our tests against measurement. It also puts Yb's filled 4f levels too high, which narrows the gap of a compound of divalent Yb or closes it.", "Beside the open 4f shell of trivalent Ce, Eu or Yb, the gap in r²SCAN+rVV10 usually opens at the 4f levels, and was 4 to 8 times too narrow in our tests on five oxides.", "With spin–orbit coupling a gap in r²SCAN+rVV10 is usually too narrow, so it needn't be nearer the real one than the gap without."], "caution": "Some of these results are doubtful; see the notes after them.", "values": {"magnetic_order": "antiferromagnetic", "kind_of_order_is_decided_in_this_method": false, "net_moment_μB_per_formula_unit": 0.0, "site_moments_μB": {"Yb": [0.87, -0.87]}, "with_spin_orbit": {"sizes_of_spin_moments_μB": {"Yb": 0.8}}, "without_it_on_the_same_k_points": {"sizes_of_spin_moments_μB": {"Yb": 0.87}}, "list_of_orders": [{"order": "the ground state's order (spins opposed in all of the Yb–Yb pairs at 6.27 Å and none at 6.77 Å)", "energy_meV_per_magnetic_atom": -0.4}, {"order": "spins opposed in all of the Yb–Yb pairs at 6.27 Å and all at 6.77 Å", "energy_meV_per_magnetic_atom": -0.2}, {"order": "spins opposed in none of the Yb–Yb pairs at 6.27 Å and half at 6.77 Å", "energy_meV_per_magnetic_atom": -0.2}, {"order": "spins opposed in all of the Yb–Yb pairs at 6.27 Å and half at 6.77 Å", "energy_meV_per_magnetic_atom": -0.1}, {"order": "parallel spins", "energy_meV_per_magnetic_atom": 0}]}, "structure": {"cell": {"a": 6.79, "b": 11.722, "c": 6.275, "beta": 110.99}, "sites": [["Yb", "2a", 0, 0, 0], ["Y", "2a", 0, 0.3326, 0], ["Cl", "4c", 0.2235, 0.1641, 0.2505], ["Cl", "4c", 0.2398, 0.991, 0.7572], ["Cl", "4c", 0.2458, 0.344, 0.7558]], "relaxed_in": "r²SCAN+rVV10", "starting_structure": "a guess, made by putting other elements into another crystal's structure, and relaxing or resizing it with learned potentials"}, "ground_state": {"method": "r²SCAN+rVV10", "program": "dft", "energy_above_hull_meV_per_atom": 15}, "notes_on_the_results": {"notes": ["By their coarse meshes of k-points, the list's energies can be several meV off.", "The lowest orders that were compared lie within 1 meV per magnetic atom of each other, so in this method the crystal would order only below about 10 K, if at all, unless other pairs of spins couple more strongly.", "The magnetic order is undecided, since the lowest states are too close to rank with confidence. One of them has a net moment of 1.0 μB per formula unit, and the values are for another. Spins are opposed in all of the Yb–Yb pairs at 6.27 Å and in none at 6.77 Å. The spins form alternating (001) layers, 5.9 Å apart. With its spins parallel, the net moment is 1.00 μB per formula unit, which counts the spin outside the spheres too.", "This is the lowest state found from 11 collinear starts. The list's distances and energies, per Yb, are from rougher runs with fewer k-points, on the structure relaxed from parallel spins. With the full k-points, and relaxed only where that promised a gain, this state lies 0.4 meV per Yb below parallel spins. Relaxing this order promised next to no gain, so its structure is the one to which the parallel start relaxed. The gap depends on the order: in r²SCAN+rVV10 and on the same k-points, another state, with a net moment of 1.0 μB per formula unit, has a gap that is 0.10 eV narrower. The list leaves out further states, from −0.1 up."]}}